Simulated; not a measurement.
{"title": "Infrared bands before and after a step. C₂H₂(g) → C₂H₂*, at the two atoms of one dimer (bare Si and bare Si) on otherwise H-covered Si(001)-2×1", "sort": "addition to dangling bonds", "process": "epitaxy on Si from the vapour, or its doping, pretreatment or contamination", "equation": "C₂H₂(g) → C₂H₂*", "surface": "H-covered Si(001)-2×1: rows of dimers, eight to a cell. Each dangling bond bears H, except at the reacting site. The site is the two atoms of one dimer (Si and Si), which are bare. What it costs to uncover a site isn't counted. In the equation, * marks a group on the surface.", "molecules": ["acetylene"], "series": [{"series": "addition to dangling bonds, as the reaction changes (crystal: Si; face: (001)-2×1; cover of the other sites: H; at the two atoms of one dimer (bare Si and bare Si))", "what_changes": "the reaction", "here": "C₂H₂(g) → C₂H₂*"}, {"series": "addition to dangling bonds, as the cover of the other sites changes (reaction: C₂H₂(g) → C₂H₂*; crystal: Si; face: (001)-2×1; at the two atoms of one dimer (bare Si and bare Si))", "what_changes": "the cover of the other sites", "here": "H"}, {"series": "addition to dangling bonds, as the crystal changes (reaction: C₂H₂(g) → C₂H₂*; face: (001)-2×1; cover of the other sites: H; site: the two atoms of one dimer)", "what_changes": "the crystal", "here": "Si, at the two atoms of one dimer (bare Si and bare Si)"}, {"series": "addition to dangling bonds, as the face changes (reaction: C₂H₂(g) → C₂H₂*; crystal: Si; cover of the other sites: H)", "what_changes": "the face", "here": "(001)-2×1, at the two atoms of one dimer (bare Si and bare Si)"}, {"series": "addition to dangling bonds, as the site's atoms change (reaction: C₂H₂(g) → C₂H₂*; crystal: Si; face: (001)-2×1; cover of the other sites: H; site: the two atoms of one dimer)", "what_changes": "the site's atoms", "here": "at the two atoms of one dimer (bare Si and bare Si)"}], "method": {"structures": "The slab has 7 atomic layers, and was built at the bulk's r²SCAN+rVV10 lattice constants. Its lowest two layers are held, as is the underside's ending of H. The top's reconstruction and cover were chosen, and weren't tested against others. A learned potential (or in a few steps a rule) proposed the step's product, and r²SCAN+rVV10 in our DFT code relaxed it and the surface before the step. Lower forms may exist. The periodic cell is 15.37 by 15.37 Å at 90°, with about 10 Å of vacuum along z. For this record each method relaxed all but the 64 held atoms again, in that same cell, by our quasi-Newton optimiser on VASP's forces, to 0.015 eV/Å unless a doubt says otherwise.", "dft": "Plane-wave PAW DFT in VASP 6.6.1, with a cutoff of 520 eV, the single k-point (0.25, 0.25), Gaussian smearing of 0.02 eV, a dipole correction, and no spin unless a note says so. A value is r²SCAN+rVV10's unless it names another method.", "vibrations": "Each method's force constants are from central differences of its forces, at ±0.03 Å, or ±0.015 Å for an H on C, N, O, F or another H. Only the atoms whose positions are listed move: the added and the reacting groups, some other groups whose bond to H the step stretches, shortens or turns, and some of the atoms that hold them. The others are held in place, and atoms that a translation of the slab relates share their constants.", "bands": "A band gathers nearby modes with one assignment, and gives their summed intensity and their mean wavenumber, weighted by the intensities of r²SCAN+rVV10's modes. Another method's modes, and those with every moving H replaced by D, are matched by overlap, and left out where that is poor. Modes under 300 cm⁻¹ aren't given, nor the slab's own, nor most that are dark because like groups move out of phase. A band's coupling is the kinetic energy that the held neighbours would have as free masses, as a share of its own. It's stated from 4%, where the band is less sure, and the band is left out from 8%, or from 30% for a ligand's own motion. Some that are given still lie among the slab's own phonons, and would mix with them.", "assignments": "Our code makes the assignments, by each bond's share of the potential energy and the bends' kinetic energies. Shares are rough for bends, and for bonds in a ring or a bridge, so a name with a share under half is unsure too. “On” lists a group's bonded neighbours, and a dash says nothing of a bond's order. A force constant is the Cartesian one between the bond's two atoms, along the bond, and not a valence one.", "intensities": "An intensity is the usual double-harmonic one, per mole of cells, for only the named directions of the field. The normal one is from the slope of the whole cell's dipole, so it includes the slab's screening, and is that for a field in the vacuum. That slope is found from the forces in fields of ±0.1 V/Å. The in-plane one sums both directions, from PBEsol's Born charges by perturbation theory, with no dipole correction. These are rough on so few k-points, and what their sum misses zero by is taken off the slab's own heavy atoms. ", "anharmonicity": "“With anharmonicity” is an estimate for stretches of H, which takes each bond as a Morse oscillator whose exponent is from DFT's forces at ±0.06 Å, with one exponent for all of a carbon's H. It's rough for hydrogen-bonded groups."}, "known_errors": ["Against 31 measured bands of groups on semiconductors, r²SCAN+rVV10's wavenumbers (with anharmonicity for stretches of H, and otherwise harmonic) are a median 0.6% off, or 12 cm⁻¹, with 12 too high. 30 are within 6%, and the worst is 7% off. Of 23 differences of 20 cm⁻¹ or more between like bands, 23 have the right sign, and their median error is 30%. That passed our marks, which were a median of 2.5%, nine in ten within 6%, four signs in five, and differences to 50%.", "Intensities weren't checked on surfaces. In 21 measured bands of 8 small gases, r²SCAN+rVV10's are a median 18% off, and lie between 0.7 and 1.6 times the measured ones, which are themselves unsure by 10 to 20%.", "On 10 structures, letting one more shell of atoms move moved the bands above 1200 cm⁻¹ by a median of under 0.1% (at most 0.9%), and moved or split the lower ones by a median 0.7% (at most 7.4%). The former's intensities of over 10 km/mol changed by a median of under 1% (at most 87%).", "On 10 structures, a cutoff of 800 eV with finer grids (or on a metal a finer k-mesh and semicore shells) moved the bands above 1200 cm⁻¹ by a median 0.4% (at most 0.9%), and moved or split the lower ones by a median 0.2% (at most 2.1%). The former's intensities of over 10 km/mol changed by a median 3% (at most 25%).", "Wavenumbers are unscaled, and are for this one structure at rest, with its periodic images moving in phase. Overtones, Fermi resonances, line widths, temperature, other conformers and sites, and coupling to groups that are held are all left out."], "after_the_step": {"moving_atoms": "Si₂C₂H₂", "modes_given": "7 of 18", "bands": [{"assignment": "C–H stretch of CH on C and Si", "at": "C159 C160", "modes": 2, "harmonic_per_cm": {"r²SCAN+rVV10": 3109, "rev-vdW-DF2": 3024, "PBEsol": 3045}, "range_per_cm": [3087, 3110], "with_anharmonicity_per_cm": 2976, "harmonic_with_D_per_cm": 2308, "normal_intensity_km_per_mol": {"r²SCAN+rVV10": 16, "rev-vdW-DF2": 15, "PBEsol": 10}, "in_plane_intensity_km_per_mol": {"PBEsol": 0.6}, "bond_Å": {"r²SCAN+rVV10": 1.091, "rev-vdW-DF2": 1.099, "PBEsol": 1.1}, "force_constant_eV_per_Å2": 31.2}, {"assignment": "C–C stretch of CH on C and Si", "at": "C160", "modes": 1, "harmonic_per_cm": {"r²SCAN+rVV10": 1482, "rev-vdW-DF2": 1450, "PBEsol": 1466}, "harmonic_with_D_per_cm": 1452, "normal_intensity_km_per_mol": {"r²SCAN+rVV10": 0.0, "rev-vdW-DF2": 0.1, "PBEsol": 0.1}, "in_plane_intensity_km_per_mol": {"PBEsol": 0.0}, "bond_Å": {"r²SCAN+rVV10": 1.353, "rev-vdW-DF2": 1.358, "PBEsol": 1.356}, "force_constant_eV_per_Å2": 45.5}, {"assignment": "bend of CH on C and Si", "at": "C159 C160", "modes": 1, "harmonic_per_cm": {"r²SCAN+rVV10": 1253, "rev-vdW-DF2": 1210, "PBEsol": 1194}, "harmonic_with_D_per_cm": 1035, "normal_intensity_km_per_mol": {"r²SCAN+rVV10": 0.0, "rev-vdW-DF2": 0.0, "PBEsol": 0.0}, "in_plane_intensity_km_per_mol": {"PBEsol": 11}}, {"assignment": "Si–C stretch of CH on C and Si", "at": "C159 C160", "share_percent": 62, "mixed_with": "motion of the slab's own bonds (19%)", "modes": 2, "harmonic_per_cm": {"r²SCAN+rVV10": 712, "rev-vdW-DF2": 687, "PBEsol": 694}, "range_per_cm": [694, 714], "by_field_per_cm": {"normal": 694, "in_plane": 714}, "harmonic_with_D_per_cm": 635, "normal_intensity_km_per_mol": {"r²SCAN+rVV10": 5.7, "rev-vdW-DF2": 4.8, "PBEsol": 4.7}, "in_plane_intensity_km_per_mol": {"PBEsol": 41}, "bond_Å": {"r²SCAN+rVV10": 1.898, "rev-vdW-DF2": 1.908, "PBEsol": 1.901}, "force_constant_eV_per_Å2": 12.5}, {"assignment": "bend of CH on C and Si", "at": "C159 C160", "modes": 1, "harmonic_per_cm": {"r²SCAN+rVV10": 704, "rev-vdW-DF2": 676, "PBEsol": 676}, "harmonic_with_D_per_cm": 554, "normal_intensity_km_per_mol": {"r²SCAN+rVV10": 0.0, "rev-vdW-DF2": 0.1, "PBEsol": 0.0}, "in_plane_intensity_km_per_mol": {"PBEsol": 540}}], "agreement": "rev-vdW-DF2's wavenumbers lie a mean 3.2% below r²SCAN+rVV10's. PBEsol's wavenumbers lie a mean 2.9% below r²SCAN+rVV10's.", "positions_Å": "Si11 8.43 7.69 13.64; Si12 10.79 7.69 13.64; C159 8.93 7.69 15.47; C160 10.29 7.69 15.47; H161 10.89 7.69 16.38; H162 8.33 7.69 16.38"}, "difference_spectrum": {"about": "r²SCAN+rVV10's harmonic spectrum of the moving groups alone, after the step less before, for a field along the normal, with Gaussian lines 20 cm⁻¹ wide at half height. These are its largest peaks above 1120 cm⁻¹ that come from the bands given, each as the km/mol of one line of the same height. A band that only shifts makes a loss beside a gain, though one of the two can be too low or too weak to be listed. Gases aren't included. Nor are any groups that were held, whose intensities can change by as much or more, as an adsorbate screens or turns them.", "peaks": [{"per_cm": 3110, "gain": 16, "mostly": "C–H stretch of CH on C and Si"}]}, "notes": ["No bands were calculated before the step, where the reacting site has only bare atoms."], "run_times": ["r²SCAN+rVV10 relaxation in VASP, after a rough warm-up in PBEsol (162 atoms): 2,472 s on 32 vCPUs (Intel Xeon).", "r²SCAN+rVV10 force constants and dipole derivatives by finite differences in VASP, after a rough warm-up in PBEsol, 2 runs (162 atoms): 6,885 to 7,940 s each on 32 vCPUs (AMD EPYC, Intel Xeon).", "r²SCAN+rVV10 forces in two fields along the normal in VASP, after a rough warm-up in PBEsol (162 atoms): 1,009 s on 32 vCPUs (AMD EPYC).", "rev-vdW-DF2 relaxation in VASP, after a rough warm-up in PBEsol (162 atoms): 2,383 s on 16 vCPUs (Intel Xeon).", "rev-vdW-DF2 force constants and dipole derivatives by finite differences in VASP, after a rough warm-up in PBEsol (162 atoms): 12,924 s on 16 vCPUs (AMD EPYC).", "rev-vdW-DF2 forces in two fields along the normal in VASP, after a rough warm-up in PBEsol (162 atoms): 1,142 s on 16 vCPUs (AMD EPYC).", "PBEsol relaxation in VASP, after a rough warm-up in PBEsol (162 atoms): 1,209 s on 16 vCPUs (AMD EPYC).", "PBEsol force constants and dipole derivatives by finite differences in VASP, after a rough warm-up in PBEsol (162 atoms): 7,140 s on 16 vCPUs (AMD EPYC).", "PBEsol Born charges by perturbation theory in VASP, after a rough warm-up in PBEsol (162 atoms): 3,583 s on 16 vCPUs (AMD EPYC).", "PBEsol forces in two fields along the normal in VASP, after a rough warm-up in PBEsol (162 atoms): 773 s on 16 vCPUs (Intel Xeon)."]}